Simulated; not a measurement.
{"formula": "Fr3Ce(PO4)2", "space_group": "P-3m1", "property": "magnetic ground state among collinear orders", "method": {"name": "r²SCAN+U (U = 1 eV on Ce)", "program": "dft", "known_error": "On oxides and halides of Ce and uranium we have tested it on only two measured magnets, which are too few to give its error."}, "notes": ["The moments are spins alone, and a site's is that within a sphere whose radius is about 0.4 of its atom's shortest bond.", "The values with spin–orbit coupling rest on a further run, with no atom moved and the spins started along c. All the others leave it out. A small change in Ce's spin doesn't show that the coupling matters little.", "Nearly all the compounds of Fr from which the hull is built are copies of like elements' compounds, so a missing competing phase is likelier than usual.", "The electrons with a U may settle in several states, and this is the lowest that a search found in this cell. The moment on Ce is the spin alone, without the orbital moment, which opposes the spin and is usually larger.", "In our tests on UO₂, CeO₂ and CeF₃, the gap in r²SCAN+U was about 1 to 3 eV too narrow (against the measured gaps in Chen and Kaltsoyannis, J. Phys. Chem. C 126, 11426, 2022; Lukens et al., Chemical Science, 2023; and Itoh et al., Journal of Luminescence, 2009)."], "caution": "Some of these results are doubtful; see the notes after them.", "structure": {"cell": {"a": 5.982, "c": 8.738}, "sites": [["Fr", "1a", 0, 0, 0], ["Fr", "2d", "1/3", "2/3", 0.2324], ["Ce", "1b", 0, 0, 0.5], ["P", "2d", "1/3", "2/3", 0.7119], ["O", "2d", "1/3", "2/3", 0.8864], ["O", "6i", 0.192, 0.808, 0.6513]], "relaxed_in": "r²SCAN+U (U = 1 eV on Ce)", "starting_structure": "a guess, made by putting other elements into another crystal's structure, with its cell estimated from like compounds, by learned potentials and a fit to DFT's volumes"}, "values": {"magnetic_order": "ferromagnetic", "kind_of_order_is_decided_in_this_method": false, "net_moment_μB_per_formula_unit": 1.0, "magnetisation_T": 0.043, "site_moments_μB": {"Ce": 0.95}, "with_spin_orbit": {"sizes_of_spin_moments_μB": {"Ce": 0.94}, "net_spin_moment_μB_per_formula_unit": 0.99}, "without_it_on_the_same_k_points": {"sizes_of_spin_moments_μB": {"Ce": 0.95}, "net_spin_moment_μB_per_formula_unit": 1.0}, "list_of_orders": [{"order": "spins opposed in 2/3 of the Ce–Ce pairs at 5.98 Å and all at 8.74 Å", "energy_meV_per_magnetic_atom": -0.1}, {"order": "spins opposed in 2/3 of the Ce–Ce pairs at 5.98 Å and none at 8.74 Å", "energy_meV_per_magnetic_atom": 0.0}, {"order": "parallel spins", "energy_meV_per_magnetic_atom": 0}, {"order": "spins opposed in none of the Ce–Ce pairs at 5.98 Å and all at 8.74 Å", "energy_meV_per_magnetic_atom": 0.0}]}, "ground_state": {"method": "r²SCAN+U", "program": "dft", "energy_above_hull_meV_per_atom": 0}, "notes_on_the_results": {"notes": ["By their coarse meshes of k-points, the list's energies can be several meV off.", "The lowest orders that were compared lie within 1 meV per magnetic atom of each other, so in this method the crystal would order only below about 10 K, if at all, unless other pairs of spins couple more strongly.", "The magnetic order is undecided, since the lowest states are too close to rank with confidence. One of them has opposed spins and no net moment, and the values are for another.", "This is the lowest state found from five collinear starts. The list's distances and energies, per Ce, are from rougher runs with fewer k-points, on the structure relaxed from parallel spins. With the full k-points, and relaxed only where that promised a gain, the best other state lies within 0.1 meV per Ce of it. The list leaves out the state without moments, which lies at +971."]}}